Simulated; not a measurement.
{"formula": "PNF2", "space_group": "Cmc2_1", "property": "point defect", "of": {"defect": "F vacancy"}, "method": {"name": "DD-RSH-CAM supercell at one k-point, with the atoms held where r²SCAN+rVV10 left them after a search in PBEsol, and corrected for its size", "program": "VASP 6.6.1, with our DFT code for the band gap and the permittivities, and pydefect 0.10.1 for the correction", "known_error": "Seven anion vacancies' levels were 0.2 eV from measured ones on average."}, "notes": ["Charges from +1 to −1 were calculated, in a supercell of 64 atoms whose images lie 9.8 Å apart. There, at one mean-value k-point, away from Γ, VASP relaxed five defect structures with PBEsol, and then, with r²SCAN+rVV10, the best at each charge that the defect held. A relaxation stops, often at its first step in the second functional, once it is predicted to gain under 4 meV more in the first or 8 meV in the second, and that gain is counted. One that runs out of steps may have up to 50 meV left. The size correction (after Kumagai and Oba) uses a static permittivity of 2.6 to 4.9 by axis.", "In our tests on seven alkali halides, DD-RSH-CAM's gap was within 0.45 eV of the measured one in five, and 0.8 and 1.3 eV too wide in the two fluorides. So this gap may be too wide, and levels may lie nearer one edge or both than is given.", "The remaining notes are on the crystal's structure and ground state.", "The gap of a halide in r²SCAN+rVV10 is typically 25 to 35% too narrow, by our tests."], "caution": "Some of these results are doubtful; see the notes after them.", "structure": {"cell": {"a": 8.373, "b": 5.143, "c": 4.907}, "sites": [["P", "4a", 0, 0.144, 0], ["N", "4a", 0, 0.0999, 0.3135], ["F", "8b", 0.1399, 0.3279, 0.9304]], "relaxed_in": "r²SCAN+rVV10", "starting_structure": "a calculated one from the Materials Project"}, "values": {"host_band_gap_eV": 10.64, "stable_charges": [1, 0, -1], "further_charges_may_be_stable": true, "transition_levels": [{"charges": "+1/0", "above_valence_band_eV": 3.81, "below_conduction_band_eV": 6.83}, {"charges": "0/-1", "above_valence_band_eV": 6.02, "below_conduction_band_eV": 4.61}]}, "ground_state": {"method": "r²SCAN+rVV10", "program": "our DFT code", "energy_above_hull_meV_per_atom": 0, "magnetic_order": "none"}, "notes_on_the_results": {"notes": ["VASP then ran DD-RSH-CAM on three of the defect's structures and on the perfect cell, with the atoms held. Those are the states that were stable in r²SCAN or might become so, and the hybrid hasn't tested any other charge. The valence-band top is the perfect cell's highest level, moved by r²SCAN's step from its k-point to the true top, and the gap of 10.6 eV is DD-RSH-CAM's by our DFT code. DD-RSH-CAM's share of exact exchange falls from 100% at short range to 44% at long range, which is the inverse of the crystal's electronic permittivity, and is half way between at 0.3 Å.", "As the Fermi level rises through the gap, the defect's charge goes from +1 to 0, then −1. (+1/0) lies 3.81 eV above the valence-band top and 6.83 eV below the conduction-band bottom. (0/−1) lies 6.02 eV above the valence-band top and 4.61 eV below the conduction-band bottom.", "Counting from the valence-band top, the study from r²SCAN+rVV10's energies, in HSE06's gap of 7.7 eV, has (+1/0) at 2.03 eV; (0/−1) at 4.03 eV. That puts (+1/0) 5.63 eV and (0/−1) 3.64 eV below HSE06's conduction-band bottom.", "At a charge of +1, its nearest P (at first 1.54 Å away) moves about 0.5 Å outwards. At a charge of 0, with one unpaired electron and 70% of the atoms' spin on one P and one N, its nearest P (at first 1.54 Å away) moves about 0.05 Å inwards. At a charge of −1, its nearest P (at first 1.54 Å away) moves about 0.35 Å inwards.", "At a charge of −1, DD-RSH-CAM leaves a force of 1.9 eV/Å, net of any in the perfect cell, on an atom, so that state might gain up to some tenths of an eV by relaxing.", "The study in r²SCAN has these doubts, which the hybrid hasn't tested. With the Fermi level at the conduction-band bottom, N on F's site and a distant vacancy of N together cost 2.4 eV less, so there this vacancy may turn into such a pair."]}, "run_times": {"this_property": ["Our DFT code, r²SCAN DFPT permittivity and Born charges with their ground state (8 atoms, 96 k-points, further k-points of its own for the field's response): 9 s on 4 vCPUs (AMD EPYC).", "Our DFT code, RPA@r²SCAN dielectric matrix at one q-point with its ground state (8 atoms, 6 k-points, 948 empty bands, 150 eV screening cutoff): 9 s on 16 vCPUs (AMD EPYC).", "Our DFT code, DD-RSH-CAM single point (8 atoms, 64 k-points): 11 s on 16 vCPUs (AMD EPYC 9R45).", "Our DFT code, DD-RSH-CAM's screened stand-in single point with band energies (8 atoms, 64 k-points, bands at 2 k-points): 26 s on 16 vCPUs (AMD EPYC).", "Our DFT code, r²SCAN single point, 2 runs (8 atoms): 6 s (96 k-points) and 10 s (392 k-points) on 4 vCPUs (AMD EPYC).", "Our DFT code, r²SCAN single point with band energies, 2 runs (8 atoms, 96 k-points): 6 s (bands at 12 k-points) and 12 s (bands at 113 k-points) on 4 vCPUs (AMD EPYC).", "Our DFT code, HSE06 single point with band energies (8 atoms, 64 k-points, bands at 3 k-points): 26 s on 16 vCPUs (AMD EPYC).", "Our DFT code, r²SCAN single point with band energies (8 atoms, 180 k-points, bands at 4 k-points): 5 s on 4 vCPUs (AMD EPYC).", "Our DFT code, r²SCAN DFPT Γ-point phonons, permittivity and Born charges with their ground state (8 atoms, 96 k-points, further k-points of its own for the field's response): 13 s on 16 vCPUs (AMD EPYC).", "pydefect, finite-size charge corrections, 6 runs: 2 to 3 s each on 4 vCPUs, summing to 14 s.", "Its runs, timed or not, include those on the perfect crystal, and the semilocal search for the defect's structures."]}}